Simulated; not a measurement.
{"formula": "Ba2Cu3AlGe4", "space_group": "P-4m2", "property": "electric field gradients and quadrupole couplings", "method": {"name": "r²SCAN", "program": "dft", "known_error": "In our tests on 74 crystals, 83 quadrupole couplings of various elements lay typically 10% from the measured ones, and within 25% four times in five, though small ones can be far off."}, "notes": ["The gradients are for atoms at rest. Vzz is the tensor's principal value of largest size. A coupling is the size of eQVzz/h, for the isotope's tabulated quadrupole moment Q (Stone, IAEA, INDC(NDS)-0833, 2021). A site's number counts its element's sites in the structure's order."], "caution": "Some of these results are doubtful; see the notes after them.", "structure": {"cell": {"a": 4.346, "c": 10.815}, "sites": [["Ba", "2g", 0, 0.5, 0.2551], ["Cu", "1a", 0, 0, 0], ["Cu", "2g", 0, 0.5, 0.6201], ["Al", "1b", 0.5, 0.5, 0], ["Ge", "1c", 0.5, 0.5, 0.5], ["Ge", "1d", 0, 0, 0.5], ["Ge", "2g", 0, 0.5, 0.8665]], "relaxed_in": "r²SCAN", "starting_structure": "a guess, made by putting other elements into a known structure and scaling its cell"}, "values": {"sites": {"Ba": {"Vzz_1e21_V_per_m2": 4.13, "asymmetry": 0.81, "isotope": "137Ba", "quadrupole_coupling_size_MHz": 23.6, "highest_NQR_line_MHz": 13.0}, "Cu1": {"Vzz_1e21_V_per_m2": -1.15, "asymmetry": 0.0, "Vzz_axis": "along c", "isotope": "63Cu", "quadrupole_coupling_size_MHz": 6.1, "highest_NQR_line_MHz": 3.05}, "Cu2": {"Vzz_1e21_V_per_m2": -1.12, "asymmetry": 0.27, "Vzz_axis": "along c (towards a neighbouring Ge)", "isotope": "63Cu", "quadrupole_coupling_size_MHz": 5.96, "highest_NQR_line_MHz": 3.01}, "Al": {"Vzz_1e21_V_per_m2": -0.97, "asymmetry": 0.0, "isotope": "27Al", "quadrupole_coupling_size_MHz": 3.43, "highest_NQR_line_MHz": 1.03}, "Ge1": {"Vzz_1e21_V_per_m2": -13.5, "asymmetry": 0.0, "isotope": "73Ge", "quadrupole_coupling_size_MHz": 64.1, "highest_NQR_line_MHz": 10.7}, "Ge2": {"Vzz_1e21_V_per_m2": -13.2, "asymmetry": 0.0, "isotope": "73Ge", "quadrupole_coupling_size_MHz": 62.8, "highest_NQR_line_MHz": 10.5}, "Ge3": {"Vzz_1e21_V_per_m2": -1.15, "asymmetry": 0.71, "isotope": "73Ge", "quadrupole_coupling_size_MHz": 5.46, "highest_NQR_line_MHz": 0.871}}}, "ground_state": {"method": "r²SCAN", "program": "dft", "energy_above_hull_meV_per_atom": 93, "magnetic_order": "none"}, "notes_on_the_results": {"notes": ["By Löwdin's projections, Cu1's d orbitals hold 9.72 electrons, and dxy + dx²−y² − (dxz + dyz)/2 − dz² is +0.01, with z along the axis of Vzz; Cu2's d orbitals hold 9.69 electrons, and dxy + dx²−y² − (dxz + dyz)/2 − dz² is −0.03, with z along the axis of Vzz. These counts move charge from anions to cations, so they compare only between sites with like neighbours, and to about 0.03 electron. A positive imbalance makes Vzz more positive, but uneven p orbitals, which aren't counted, often outweigh it.", "At Ba, Al, Ge1, Ge2 and Ge3, a coarser mesh of k-points may change the gradient by up to a quarter, or by 0.04 × 10²¹ V/m² where it is small.", "Where the asymmetry is near 1, Vzz's sign and axis say little."]}, "run_times": {"this_property": ["r²SCAN single point with electric field gradients, 2 runs (10 atoms): 18 s (968 k-points) and 28 s (1,960 k-points) on 16 vCPUs (AMD EPYC).", "r²SCAN single point (10 atoms, 432 k-points): 39 s on 4 vCPUs (AMD EPYC).", "Together these used 15 vCPU-minutes."]}}